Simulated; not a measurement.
{"formula": "KPdAlF6", "space_group": "P312", "property": "altermagnetism and spin splitting", "method": {"name": "r²SCAN", "program": "dft", "known_error": "Its classing of a given order agreed with a second analysis for all 137 antiferromagnets in our tests, so it is as sure as the calculated order and structure."}, "notes": ["These values belong to the calculated collinear order, which may well not be the real one, and another order would have others.", "The remaining notes are on the crystal's structure and ground state.", "r²SCAN can choose the wrong magnetic order, or give one to a crystal that really has none."], "caution": "The crystal's structure or ground state is in some doubt; see the notes after the results.", "structure": {"cell": {"a": 5.378, "c": 5.551}, "sites": [["K", "1a", 0, 0, 0], ["Pd", "1d", "1/3", "2/3", 0.5], ["Al", "1f", "2/3", "1/3", 0.5], ["F", "6l", 0.3945, 0.0503, 0.6865]], "relaxed_in": "r²SCAN", "starting_structure": "a calculated one from the Alexandria database"}, "values": {"is_altermagnet": false, "largest_spin_moment_within_a_sphere_μB": 1.43}, "ground_state": {"method": "r²SCAN", "program": "dft", "energy_above_hull_meV_per_atom": 29, "magnetic_order": "antiferromagnetic", "kind_of_order_is_decided_in_this_method": false}, "notes_on_the_results": {"notes": ["In the calculated order, spins are opposed in 2/3 of the Pd–Pd pairs at 5.38 Å and in none at 5.55 Å. The real crystal's pattern can be another.", "It isn't an altermagnet, since a translation takes one spin's atoms to the other's, which makes the two spins' bands the same at every k-point. None of the orders that were searched is one.", "The remaining notes are on the crystal's structure and ground state.", "The magnetic order is undecided, since the lowest states are too close to rank with confidence.", "The gap depends on the order: in r²SCAN and on the same k-points, another state, with a net moment of 2.0 μB per formula unit, has a gap that is 0.07 eV narrower.", "Without a U, the gap in r²SCAN of a compound with moments on an open d shell can be several times too narrow."]}}